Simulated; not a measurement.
{"formula": "HfPd", "space_group": "Pm-3m", "property": "relaxed structure and formation energy", "method": {"name": "r²SCAN", "program": "dft", "known_error": "On alloys and other crystals with few anions or none in our tests, it missed measured formation enthalpies by 0.05 eV per atom and volumes by 1.5% on average. Its competing phases and elements may have used one too. Put on one zero, their energies agreed within 0.13 meV per atom in nine of ten, but about one magnetic run in fifty ended in another state."}, "notes": ["A learned potential took the relaxation's first steps, and DFT finished it. No distortion of lower symmetry was looked for, except any that an order of spins or orbitals brings, so the crystal may be unstable against one.", "The values with spin–orbit coupling rest on a further run, with no atom moved. All the others leave it out.", "The hull is built from a list of measured and predicted phases of these elements, in the same method. Most of those were relaxed by a learned potential and then loosely by DFT, which in a few left the potential's cell as it was.", "In our tests the cohesive energies of 22 transition metals missed by 0.4 eV per atom on average, and a compound carries its elements' errors in proportion.", "The states at the Fermi level are averaged over about 0.1 eV."], "structure": {"cell": {"a": 3.309}, "sites": [["Hf", "1a", 0, 0, 0], ["Pd", "1b", 0.5, 0.5, 0.5]], "relaxed_in": "r²SCAN", "before_relaxation": {"source": "a calculated one from the Open Quantum Materials Database", "space_group": "Pm-3m", "cell": {"a": 3.316}, "sites": [["Hf", "1a", 0, 0, 0], ["Pd", "1b", 0.5, 0.5, 0.5]]}}, "values": {"formation_energy_eV_per_atom": -0.597, "energy_above_hull_meV_per_atom": 87, "cohesive_energy_eV_per_atom": 5.83, "band_gap_eV": 0.0, "states_at_fermi_level_per_eV_per_atom": 0.83, "unenhanced_sommerfeld_coefficient_mJ_per_K2_per_mol_of_atoms": 1.95, "density_g_per_cm3": 13.06, "volume_Å3_per_atom": 18.12, "magnetic_order": "none", "formation_energy_with_spin_orbit_eV_per_atom": -0.6, "band_gap_with_spin_orbit_eV": 0.0, "states_at_fermi_level_with_spin_orbit_per_eV_per_atom": 0.79, "dimensions_of_bonding": 3, "is_polar": false, "nearest_neighbours_Å": {"Hf–Pd": 2.87}, "neighbours": {"Hf": "8 Pd at 2.87 Å and 6 Hf at 3.31 Å", "Pd": "8 Hf at 2.87 Å and 6 Pd at 3.31 Å"}, "lowest_mixture_of_other_formulas": [{"formula": "Hf2Pd3", "space_group": "I4/mmm", "share_of_atoms": 0.625, "formation_energy_eV_per_atom": -0.773, "structure_is_by_analogy": true}, {"formula": "Hf2Pd", "space_group": "I4/mmm", "share_of_atoms": 0.375, "formation_energy_eV_per_atom": -0.514, "structure_is_from": "the Materials Project"}], "energy_above_that_mixture_meV_per_atom": 79}, "measured": ["Measured on HfPd (Cmcm): formation enthalpy -134.8 kJ/mol (high-temperature mixing calorimetry at 1400 K)."], "notes_on_the_results": {"notes": ["The formation energy is relative to hcp Hf and fcc Pd (ferromagnetic in r²SCAN, unlike the real metal; the moments lower it by about 10 meV per atom).", "The crystal lies 87 meV per atom above another structure of this formula, one built by analogy in space group Cmcm. That structure has a formation energy of −0.684 eV per atom and 18.5 Å³ per atom, and is listed with 4 atoms in its primitive cell. On its own mesh of k-points, that structure's gap is zero in r²SCAN.", "No lower state came from starting with parallel or opposed spins."]}, "run_times": {"relaxation_and_ground_state": ["r²SCAN single point, 13 runs: from 5 s (2 atoms, 256 k-points, spin-polarised) to 14 s (4 atoms, 1,024 k-points, spin-polarised, light settings) on 4 vCPUs, summing to 1.7 min.", "r²SCAN relaxation, 2 runs (2 atoms): 7 s (2,916 k-points, 3 steps) and 8 s (5,488 k-points, 4 steps) on 4 vCPUs (AMD EPYC).", "r²SCAN single point with band energies (2 atoms, 1,372 k-points, bands at 204 k-points): 6 s on 4 vCPUs (AMD EPYC).", "r²SCAN single point with density of states (2 atoms, 3,456 k-points): 6 s on 4 vCPUs (AMD EPYC).", "r²SCAN+SOC single point with density of states (2 atoms, 3,456 k-points): 13 s on 4 vCPUs (AMD EPYC).", "Together these used 9.5 vCPU-minutes."]}}